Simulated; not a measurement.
{"formula": "RuPt4", "space_group": "I4/m", "property": "Mössbauer parameters", "of": {"nucleus": "99Ru"}, "method": {"name": "r²SCAN", "program": "dft", "known_error": "In our tests its isomer shifts missed 11 measured ones by 0.06 mm/s on average, of a range of 1.9."}, "notes": ["The parameters are for atoms at rest. Velocities are for the γ ray of 89.4 keV. The coupling is eQVzz, for the excited level's tabulated quadrupole moment Q of +231 mb (Stone, IAEA, INDC(NDS)-0833, 2021).", "The hyperfine field rests on the calculated magnetic order, leaves out its orbital and dipolar parts, which can be as large, and isn't given as a value. In our tests on two oxides, with parallel spins, it was 0.9 and 2.9 times the measured one.", "The isomer shift is against Ru metal, from the density at the nucleus by a straight line that is fitted to the measured shifts of 11 sites. Four of those are complex ions, which we calculated in salts of our own choice. We haven't compared this nucleus's calculated couplings with measured ones.", "Spin–orbit coupling is left out, which can move the gradients at and beside Pt. In our tests it moved some heavy elements' by next to nothing, and Bi's in Bi₂Se₃ by over half.", "The gradients are those of the magnetic state, whose order, uneven filling of the orbitals or slight distortion can give a site a gradient or an asymmetry that the structure's symmetry forbids.", "The remaining notes are on the crystal's structure and ground state.", "The magnetic orders were compared without spin–orbit coupling, which is strong on Ru, and can change which is lowest."], "caution": "The crystal's structure or ground state is in some doubt; see the notes after the results.", "values": {"sites": {"Ru": {"isomer_shift_mm_per_s": -0.39, "quadrupole_coupling_mm_per_s": -0.04, "Vzz_1e21_V_per_m2": -0.48, "asymmetry": 0, "Vzz_axis": "along c", "contact_hyperfine_field_T": null}}}, "structure": {"cell": {"a": 6.185, "c": 3.9}, "sites": [["Ru", "2a", 0, 0, 0], ["Pt", "8h", 0.2029, 0.3979, 0]], "relaxed_in": "r²SCAN", "starting_structure": "a calculated one from the Alexandria database"}, "ground_state": {"method": "r²SCAN", "program": "dft", "energy_above_hull_meV_per_atom": 21, "magnetic_order": "ferromagnetic", "kind_of_order_is_decided_in_this_method": false}, "notes_on_the_results": {"notes": ["At Ru the calculation gives a contact hyperfine field of −11.7 T, counted as positive along the crystal's net spin moment.", "By Löwdin's projections, Ru's d orbitals hold 7.19 electrons, and dxy + dx²−y² − (dxz + dyz)/2 − dz² is −0.01, with z along the axis of Vzz. These counts move charge from anions to cations, so they compare only between sites with like neighbours, and to about 0.03 electron. A positive imbalance makes Vzz more positive, but uneven p orbitals, which aren't counted, often outweigh it.", "The remaining notes are on the crystal's structure and ground state.", "The magnetic order is undecided, since the lowest states are too close to rank with confidence. DFT often gives a metal weak moments that the real one lacks, so this one's may not be real."]}, "run_times": {"this_property": ["r²SCAN single point with electric field gradients, 2 runs (5 atoms, spin-polarised): 47 s (5,324 k-points) and 86 s (2,592 k-points) on 16 vCPUs.", "r²SCAN single point (5 atoms, 1,280 k-points, spin-polarised): 2.3 min on 4 vCPUs (Intel Xeon).", "Together these used 45 vCPU-minutes."]}}